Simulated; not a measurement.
{"series": "H₂ molecules in amorphous InGaZnO₄ (cooled at 3 K/ps)", "what_changes": "the site", "about": "These values are gathered from the members' own records, and the series may have further members that aren't given here. A pair of members is compared in the methods that have both. The methods disagree on it if two put it in opposite orders, each by more than any stated margin, and it's otherwise too close to tell if one is within that margin. Signs are counted likewise. A percentage is null where the mean size is within the margin. Agreement between methods doesn't show that they're right.", "quantities": [{"quantity": "the formation energy at charge 0, where H₂ stays whole, in eV", "methods_and_checks": ["Plane-wave PAW DFT, in periodic amorphous cells of about 72 metal atoms that a learned potential quenched and r²SCAN relaxed. r²SCAN found the structures, and the hybrids are single points there. DD-PBE0 has 1/ε∞ of exact exchange, and HISS is a double range-separated hybrid. \"HSE06, relaxed\" is no single point, but has each structure converged again in HSE06. At each charge DFT relaxed starting structures about the site, and for a full shell that stayed there a learned potential proposed more. The lowest form at the site was taken, which needn't be the lowest in the cell. Where hops were searched, it then settled, step by step, into any lower minimum that it reaches with its electrons kept, either over less than 0.2 eV or, if that minimum is no hop away, by a way no higher than its lowest hop. Values are for the settled form unless they say otherwise. Only intact H₂ was searched, and a split pair may lie lower. Its turning is treated as a harmonic vibration, which is crude in a wide void. A formation energy has the Fermi level at the conduction edge, counts O from ½O₂ and H from ½H₂ at rest, and has Kumagai and Oba's correction for a charge's images. A level (q/q′) is the Fermi level at which those charges tie. Levels are counted from the same method's conduction edge in the perfect cell, with its atoms at rest, so a negative one is in the gap and a positive one in the band. A site that has no such form, as one that traps nothing, has no value. From each method's conduction edge, 29 levels lay on average 0.57 eV higher in r²SCAN than in the RPA with G₀W₀'s edge, and 0.40 higher in HSE06 (19 and 14% of G₀W₀'s gap). DD-PBE0's and HISS's differed from the RPA's by 2 and 5% of it (root mean squares), though their gaps are 17% wider. In a larger sample r²SCAN's offset from the RPA was about 60% greater in Ga₂O₃ than in In-rich films, and HSE06's 35% (from seven and eight levels), so both probably understate a fall in levels with Ga. Shallow forms may ionise in a larger cell, and are commonest in films with little Ga. We found no measured energy of H₂ in such a film, so that is unchecked. In crystalline ZnO, r²SCAN's harmonic H–H stretch was 1.4% under the one that measured lines imply."], "members": [{"member": "cell 1, site 96", "r²SCAN": 0.23, "HSE06": 0.32, "DD-PBE0": 0.3, "HISS": 0.21, "HSE06, relaxed": 0.32}, {"member": "cell 2, site 127", "r²SCAN": 0.1, "HSE06": 0.21, "DD-PBE0": 0.19, "HISS": 0.14, "HSE06, relaxed": 0.21}, {"member": "cell 3, site 87", "r²SCAN": 0.13, "HSE06": 0.24, "DD-PBE0": 0.22, "HISS": 0.17, "HSE06, relaxed": 0.24}, {"member": "cell 4, site 124", "r²SCAN": 0.19, "HSE06": 0.31, "DD-PBE0": 0.3, "HISS": 0.25, "HSE06, relaxed": 0.31}, {"member": "cell 5, site 153", "r²SCAN": 0.22, "HSE06": 0.33, "DD-PBE0": 0.32, "HISS": 0.28, "HSE06, relaxed": 0.34}, {"member": "cell 6, site 103", "r²SCAN": 0.14, "HSE06": 0.24, "DD-PBE0": 0.21, "HISS": 0.09, "HSE06, relaxed": 0.24}, {"member": "cell 7, site 129", "r²SCAN": 0.19, "HSE06": 0.3, "DD-PBE0": 0.28, "HISS": 0.21, "HSE06, relaxed": 0.3}, {"member": "cell 8, site 78", "r²SCAN": 0.24, "HSE06": 0.34, "DD-PBE0": 0.33, "HISS": 0.27, "HSE06, relaxed": 0.35}], "agreement": {"margin": 0.05, "all methods": {"on_each_member's_sign": {"agree": 8, "disagree": 0}, "on_each_pair's_order": {"agree": 11, "disagree": 0, "too_close_to_tell": 17}}, "HSE06 against r²SCAN": {"on_each_member's_sign": {"agree": 8, "disagree": 0}, "on_each_pair's_order": {"agree": 13, "disagree": 0, "too_close_to_tell": 15}, "mean_difference": 0.106, "mean_absolute_difference_as_percent_of_the_mean_size": 59.0, "mean_absolute_difference_in_changes_between_members_as_percent_of_their_mean_size": 16.9}, "DD-PBE0 against r²SCAN": {"on_each_member's_sign": {"agree": 8, "disagree": 0}, "on_each_pair's_order": {"agree": 13, "disagree": 0, "too_close_to_tell": 15}, "mean_difference": 0.0887, "mean_absolute_difference_as_percent_of_the_mean_size": 49.3, "mean_absolute_difference_in_changes_between_members_as_percent_of_their_mean_size": 25.0}, "HISS against r²SCAN": {"on_each_member's_sign": {"agree": 8, "disagree": 0}, "on_each_pair's_order": {"agree": 11, "disagree": 0, "too_close_to_tell": 17}, "mean_difference": 0.0225, "mean_absolute_difference_as_percent_of_the_mean_size": 22.2, "mean_absolute_difference_in_changes_between_members_as_percent_of_their_mean_size": 72.1}, "HSE06, relaxed against r²SCAN": {"on_each_member's_sign": {"agree": 8, "disagree": 0}, "on_each_pair's_order": {"agree": 13, "disagree": 0, "too_close_to_tell": 15}, "mean_difference": 0.109, "mean_absolute_difference_as_percent_of_the_mean_size": 60.4, "mean_absolute_difference_in_changes_between_members_as_percent_of_their_mean_size": 18.0}}}, {"quantity": "the barrier of the lowest hop found at charge 0 (from H₂ to one H on metal and a hydroxyl), in eV", "methods_and_checks": ["Plane-wave PAW DFT, in periodic amorphous cells of about 72 metal atoms that a learned potential quenched and r²SCAN relaxed. r²SCAN found the structures, and the hybrids are single points there. DD-PBE0 has 1/ε∞ of exact exchange, and HISS is a double range-separated hybrid. \"HSE06, relaxed\" is no single point, but has each structure converged again in HSE06. At each charge DFT relaxed starting structures about the site, and for a full shell that stayed there a learned potential proposed more. The lowest form at the site was taken, which needn't be the lowest in the cell. Where hops were searched, it then settled, step by step, into any lower minimum that it reaches with its electrons kept, either over less than 0.2 eV or, if that minimum is no hop away, by a way no higher than its lowest hop. Values are for the settled form unless they say otherwise. Only intact H₂ was searched, and a split pair may lie lower. Its turning is treated as a harmonic vibration, which is crude in a wide void. A hop moves an O or H by over 1.5 Å to another site, or changes what an H is bonded to. It keeps any trapped electrons at every minimum and saddle on its way, and in r²SCAN has a barrier back of at least 0.15 eV. Its barrier is r²SCAN's highest saddle over the start, with no zero-point energy or correction for images. Where it has several, those within 0.1 eV of that one were tested too, and some lower ones, as where its prefactor is large. Its rate adds the waiting time over any of them that lengthens the wait by a quarter or more in some method. An untested one may still be the slowest. A rate is along that one way, and counts no time in any minimum but the start. A hop's end may fall further. A single hop may be undone, so these aren't the activation energies of diffusion. A hop is a site's lowest of its sort in r²SCAN, even where the defect would sooner ionise. A site has no value where none of that sort was converged, and may have none where its search suggests a lower one, so those that have one needn't be typical. Nor has it one in a method in which the hop is shallow, with a filled level at its start or a counted saddle over the conduction edge or within 0.3 eV of it. Against the RPA at the same structures, 36 barriers of defects with H were on average 12% lower in r²SCAN, and 7 to 8% in HSE06 and DD-PBE0, while HISS's scattered by 12%. For 24 of bare vacancies, the root mean square difference was 5% in HSE06 and DD-PBE0, 10% in r²SCAN and 14% in HISS. Converged again in cells eight times as large, in r²SCAN at the lower cutoff, 61 barriers moved by 0.10 eV (root mean square; 12% of their mean), and most where the defect rearranges the film widely. Nine more had saddles whose filled level lay over r²SCAN's conduction edge or within 0.3 eV of it, and at least four of those ionised. Even with their electrons kept at the defect, the nine fell by 25% on average (17% in HSE06 at those structures), and two by over 75%. We found no measured barrier or rate that is known to be this defect's, so these values are unchecked. Models of films' anneals and transistors' drift that were built on like calculations have missed their tests against measurements."], "members": [{"member": "cell 1, site 96", "r²SCAN": 0.24, "HSE06": 0.24, "DD-PBE0": 0.25, "HISS": 0.33, "HSE06, relaxed": 0.24}, {"member": "cell 2, site 127", "r²SCAN": 0.64, "HSE06": 0.66, "DD-PBE0": 0.67, "HISS": 0.77, "HSE06, relaxed": 0.66}, {"member": "cell 3, site 87", "r²SCAN": 0.74, "HSE06": 0.76, "DD-PBE0": 0.78, "HISS": 0.9, "HSE06, relaxed": 0.77}, {"member": "cell 4, site 124", "r²SCAN": 0.67, "HSE06": 0.7, "DD-PBE0": 0.72, "HISS": 0.83, "HSE06, relaxed": 0.7}, {"member": "cell 5, site 153", "r²SCAN": 0.46, "HSE06": 0.48, "DD-PBE0": 0.48, "HISS": 0.48, "HSE06, relaxed": 0.48}, {"member": "cell 6, site 103", "r²SCAN": 0.78, "HSE06": 0.8, "DD-PBE0": 0.81, "HISS": 0.91, "HSE06, relaxed": 0.8}, {"member": "cell 7, site 129", "r²SCAN": 0.95, "HSE06": 0.93, "DD-PBE0": 0.93, "HISS": 0.94, "HSE06, relaxed": 0.93}, {"member": "cell 8, site 78", "r²SCAN": 0.32, "HSE06": 0.3, "DD-PBE0": 0.31, "HISS": 0.32, "HSE06, relaxed": 0.3}], "agreement": {"margin": 0.05, "all methods": {"on_each_member's_sign": {"agree": 8, "disagree": 0}, "on_each_pair's_order": {"agree": 23, "disagree": 0, "too_close_to_tell": 5}}, "HSE06 against r²SCAN": {"on_each_member's_sign": {"agree": 8, "disagree": 0}, "on_each_pair's_order": {"agree": 26, "disagree": 0, "too_close_to_tell": 2}, "mean_difference": 0.00875, "mean_absolute_difference_as_percent_of_the_mean_size": 3.1, "mean_absolute_difference_in_changes_between_members_as_percent_of_their_mean_size": 7.5}, "DD-PBE0 against r²SCAN": {"on_each_member's_sign": {"agree": 8, "disagree": 0}, "on_each_pair's_order": {"agree": 26, "disagree": 0, "too_close_to_tell": 2}, "mean_difference": 0.0188, "mean_absolute_difference_as_percent_of_the_mean_size": 4.4, "mean_absolute_difference_in_changes_between_members_as_percent_of_their_mean_size": 10.0}, "HISS against r²SCAN": {"on_each_member's_sign": {"agree": 8, "disagree": 0}, "on_each_pair's_order": {"agree": 23, "disagree": 0, "too_close_to_tell": 5}, "mean_difference": 0.085, "mean_absolute_difference_as_percent_of_the_mean_size": 14.6, "mean_absolute_difference_in_changes_between_members_as_percent_of_their_mean_size": 29.0}, "HSE06, relaxed against r²SCAN": {"on_each_member's_sign": {"agree": 8, "disagree": 0}, "on_each_pair's_order": {"agree": 26, "disagree": 0, "too_close_to_tell": 2}, "mean_difference": 0.01, "mean_absolute_difference_as_percent_of_the_mean_size": 3.3, "mean_absolute_difference_in_changes_between_members_as_percent_of_their_mean_size": 8.1}}}, {"quantity": "the barrier of the lowest hop found at charge 0 (H₂ moves to another place), in eV", "methods_and_checks": ["Plane-wave PAW DFT, in periodic amorphous cells of about 72 metal atoms that a learned potential quenched and r²SCAN relaxed. r²SCAN found the structures, and the hybrids are single points there. DD-PBE0 has 1/ε∞ of exact exchange, and HISS is a double range-separated hybrid. \"HSE06, relaxed\" is no single point, but has each structure converged again in HSE06. At each charge DFT relaxed starting structures about the site, and for a full shell that stayed there a learned potential proposed more. The lowest form at the site was taken, which needn't be the lowest in the cell. Where hops were searched, it then settled, step by step, into any lower minimum that it reaches with its electrons kept, either over less than 0.2 eV or, if that minimum is no hop away, by a way no higher than its lowest hop. Values are for the settled form unless they say otherwise. Only intact H₂ was searched, and a split pair may lie lower. Its turning is treated as a harmonic vibration, which is crude in a wide void. A hop moves an O or H by over 1.5 Å to another site, or changes what an H is bonded to. It keeps any trapped electrons at every minimum and saddle on its way, and in r²SCAN has a barrier back of at least 0.15 eV. Its barrier is r²SCAN's highest saddle over the start, with no zero-point energy or correction for images. Where it has several, those within 0.1 eV of that one were tested too, and some lower ones, as where its prefactor is large. Its rate adds the waiting time over any of them that lengthens the wait by a quarter or more in some method. An untested one may still be the slowest. A rate is along that one way, and counts no time in any minimum but the start. A hop's end may fall further. A single hop may be undone, so these aren't the activation energies of diffusion. A hop is a site's lowest of its sort in r²SCAN, even where the defect would sooner ionise. A site has no value where none of that sort was converged, and may have none where its search suggests a lower one, so those that have one needn't be typical. Nor has it one in a method in which the hop is shallow, with a filled level at its start or a counted saddle over the conduction edge or within 0.3 eV of it. Against the RPA at the same structures, 36 barriers of defects with H were on average 12% lower in r²SCAN, and 7 to 8% in HSE06 and DD-PBE0, while HISS's scattered by 12%. For 24 of bare vacancies, the root mean square difference was 5% in HSE06 and DD-PBE0, 10% in r²SCAN and 14% in HISS. Converged again in cells eight times as large, in r²SCAN at the lower cutoff, 61 barriers moved by 0.10 eV (root mean square; 12% of their mean), and most where the defect rearranges the film widely. Nine more had saddles whose filled level lay over r²SCAN's conduction edge or within 0.3 eV of it, and at least four of those ionised. Even with their electrons kept at the defect, the nine fell by 25% on average (17% in HSE06 at those structures), and two by over 75%. We found no measured barrier or rate that is known to be this defect's, so these values are unchecked. Models of films' anneals and transistors' drift that were built on like calculations have missed their tests against measurements."], "members": [{"member": "cell 1, site 96", "r²SCAN": 0.79, "HSE06": 0.77, "DD-PBE0": 0.75, "HISS": 0.72, "HSE06, relaxed": 0.76}, {"member": "cell 2, site 127", "r²SCAN": 0.97, "HSE06": 0.96, "DD-PBE0": 0.97, "HISS": 1.01, "HSE06, relaxed": 0.96}, {"member": "cell 3, site 87", "r²SCAN": 0.9, "HSE06": 0.88, "DD-PBE0": 0.87, "HISS": 0.87, "HSE06, relaxed": 0.88}, {"member": "cell 4, site 124", "r²SCAN": 0.79, "HSE06": 0.77, "DD-PBE0": 0.77, "HISS": 0.78, "HSE06, relaxed": 0.78}, {"member": "cell 5, site 153", "r²SCAN": 0.41, "HSE06": 0.38, "DD-PBE0": 0.37, "HISS": 0.35, "HSE06, relaxed": 0.38}, {"member": "cell 6, site 103", "r²SCAN": 0.25, "HSE06": 0.24, "DD-PBE0": 0.25, "HISS": 0.31, "HSE06, relaxed": 0.25}, {"member": "cell 8, site 78", "r²SCAN": 1.49, "HSE06": 1.48, "DD-PBE0": 1.48, "HISS": 1.54, "HSE06, relaxed": 1.46}], "agreement": {"margin": 0.05, "all methods": {"on_each_member's_sign": {"agree": 7, "disagree": 0}, "on_each_pair's_order": {"agree": 19, "disagree": 0, "too_close_to_tell": 2}}, "HSE06 against r²SCAN": {"on_each_member's_sign": {"agree": 7, "disagree": 0}, "on_each_pair's_order": {"agree": 20, "disagree": 0, "too_close_to_tell": 1}, "mean_difference": -0.0171, "mean_absolute_difference_as_percent_of_the_mean_size": 2.1, "mean_absolute_difference_in_changes_between_members_as_percent_of_their_mean_size": 1.8}, "DD-PBE0 against r²SCAN": {"on_each_member's_sign": {"agree": 7, "disagree": 0}, "on_each_pair's_order": {"agree": 20, "disagree": 0, "too_close_to_tell": 1}, "mean_difference": -0.02, "mean_absolute_difference_as_percent_of_the_mean_size": 2.5, "mean_absolute_difference_in_changes_between_members_as_percent_of_their_mean_size": 4.4}, "HISS against r²SCAN": {"on_each_member's_sign": {"agree": 7, "disagree": 0}, "on_each_pair's_order": {"agree": 19, "disagree": 0, "too_close_to_tell": 2}, "mean_difference": -0.00286, "mean_absolute_difference_as_percent_of_the_mean_size": 5.7, "mean_absolute_difference_in_changes_between_members_as_percent_of_their_mean_size": 13.7}, "HSE06, relaxed against r²SCAN": {"on_each_member's_sign": {"agree": 7, "disagree": 0}, "on_each_pair's_order": {"agree": 20, "disagree": 0, "too_close_to_tell": 1}, "mean_difference": -0.0186, "mean_absolute_difference_as_percent_of_the_mean_size": 2.3, "mean_absolute_difference_in_changes_between_members_as_percent_of_their_mean_size": 3.0}}}]}